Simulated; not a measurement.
{"formula": "Na3PS4", "space_group": "P-42_1c", "property": "surface energy and band edges", "of": {"face": "(1 0 0)", "termination": "S, with S at 0.28 Å and Na3P at 1.33 Å beneath it as cut"}, "method": {"name": "r²SCAN on a slab, with HSE06 for the band edges that are marked so", "program": "dft", "known_error": "In our tests on ten faces, ionisation energies were on average 0.4 eV off in HSE06 and 0.8 in r²SCAN, and up to 1.1 and 1.7 too low (MgO), and seven faces' affinities 0.3 and 0.4 eV off on average, and up to 0.9 and 1.2; the surface energy is untested."}, "notes": ["The cut breaks 20.3 Na–S (2.82 to 3.43 Å) bonds per nm², for the two new faces together.", "The slab is bare and stoichiometric. A learned potential (PET-OMat) chose its cut and starting positions, from which r²SCAN relaxed it, with its middle held. A reconstruction may have been missed.", "The remaining notes are on the crystal's structure and ground state.", "The gap in r²SCAN is typically 20 to 30% too narrow, by our tests."], "values": {"surface_energy_J_per_m2": 0.32, "ionisation_energy_eV": 5.97, "electron_affinity_eV": 3.3, "ionisation_energy_hse06_eV": 6.41, "electron_affinity_hse06_eV": 3.03, "gap_at_face_eV": 2.68, "tensile_surface_stress_averaged_over_directions_N_per_m": 0.5, "outer_atoms_move_out_from_slab_middle_A": {"S": -0.03}}, "structure": {"cell": {"a": 6.925, "c": 7.114}, "sites": [["Na", "2a", 0, 0, 0], ["Na", "4d", 0, 0.5, 0.0844], ["P", "2b", 0, 0, 0.5], ["S", "8e", 0.151, 0.1914, 0.3349]], "relaxed_in": "r²SCAN", "starting_structure": "a measured one from the Crystallography Open Database", "slab": {"atoms": 48, "thickness_A": 20.8, "surface_cell": {"a": 6.92, "b": 7.11, "gamma": 90.0}}}, "ground_state": {"method": "r²SCAN", "program": "dft", "energy_above_hull_meV_per_atom": 0, "magnetic_order": "none"}, "notes_on_the_results": {"notes": ["The remaining notes are on the crystal's structure and ground state.", "An estimate puts this formula's other structure higher. It rests on a stored DFT result in the DFT code's r²SCAN+rVV10, shifted by a fit to the scale of the DFT code's r²SCAN. Only the shift depends on a structure that a learned potential relaxed."]}, "run_times": {"this_property": ["The learned potential PET-OMat, first guess at the structure, which DFT may not use (16 atoms): 8 s on 4 vCPUs (Intel Xeon).", "The learned potential PET-OMat, screening and relaxations of candidate slabs, 3 runs (at most 128 atoms): from 40 s (1 face) to 6.7 min (12 faces) on 16 vCPUs (AMD EPYC), summing to 8.4 min.", "r²SCAN relaxation in a fixed cell, 2 runs (cell with vacuum): 4 s (32 atoms, 9 k-points, 6 steps) and 4 s (48 atoms, 6 k-points, 4 steps) on one H100 GPU.", "r²SCAN relaxation in a fixed cell, 3 runs (cell with vacuum): from 31 s (48 atoms, 9 k-points, 5 steps) to 54 s (80 atoms, 6 k-points, 6 steps) on 16 vCPUs (Intel Xeon), summing to 2.0 min.", "r²SCAN relaxation in a fixed cell (32 atoms, 9 k-points, cell with vacuum, 4 steps): 63 s on 4 vCPUs (Intel Xeon Platinum 8488C).", "r²SCAN single point, 9 runs: from 6 s (16 atoms, 36 k-points) to 75 s (48 atoms, 9 k-points, cell with vacuum) on 4 vCPUs, summing to 5.0 min.", "r²SCAN single point, 3 runs (9 k-points, cell with vacuum): from 8 s (48 atoms) to 41 s (80 atoms) on 16 vCPUs, summing to 73 s.", "r²SCAN single point with band energies, 3 runs (9 k-points, cell with vacuum): from 19 s (48 atoms, bands at 16 k-points) to 2.2 min (80 atoms, bands at 14 k-points) on 16 vCPUs, summing to 2.9 min.", "r²SCAN single point with band energies, 2 runs (16 atoms, bands at 1 k-point): 11 s (3×3×3 k-mesh) and 12 s (32 k-points) on 4 vCPUs (Intel Xeon).", "HSE06 single point (16 atoms, 32 k-points): 23 s on 16 vCPUs (AMD EPYC).", "HSE06 single point, 3 runs (4 k-points, cell with vacuum): from 13 s (32 atoms) to 77 s (48 atoms) on 16 vCPUs, summing to 2.1 min.", "Together these used 5.0 vCPU-hours and 8 s of an H100.", "These runs were for 3 cuts of its faces together."]}}